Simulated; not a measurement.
{"formula": "Ba4Nb2TeO12", "space_group": "R3m", "property": "second-order optical susceptibility", "method": {"name": "r²SCAN perturbation theory to third order, for the electrons at low frequency with the ions held", "program": "The DFT code, with our own scripts for the figures over directions", "known_error": "In our tests on 17 crystals with gaps over 1.5 eV in r²SCAN, a main entry was typically 15% from the one measured with infrared light and at worst 3 times it, in NaNO₂, and small entries were far rougher."}, "notes": ["The response has local fields but no excitons, and keeps r²SCAN's own gap, which is about 3.4 eV on its k-mesh, though a mesh can miss the band edges.", "d is half of χ⁽²⁾, in Voigt's notation with x along a and z along c. Symmetry, and Kleinman's at low frequency, gives the entries that aren't listed, and all change sign in the inverted crystal.", "A powder's d is Kurtz and Perry's root mean square over orientations, which ignores phase matching. The largest d is a size, without its sign.", "Miller's ratio is the powder's d over the cube of the mean linear susceptibility.", "The values leave out spin–orbit coupling.", "The remaining notes are on the crystal's structure and ground state.", "In a wide-gap oxide of Ti, V, Nb, Ta, Mo or W, the gap in r²SCAN is typically 0 to 15% below the measured edge of absorption, by our tests."], "values": {"powder_d_pm_per_V": 2.76, "largest_d_with_pump_and_harmonic_polarised_alike_pm_per_V": 3.58, "light_polarised_for_that_d": "at θ = 41° from z and φ = 30° from x", "d_pm_per_V": {"d33": 3.54, "d22": -1.79, "d31": 1.6}, "refractive_indices_for_light_polarised": {"across c": 2.121, "along c": 2.002}, "miller_ratio_pm_per_V": 0.075}, "structure": {"cell": {"a": 5.793, "c": 28.393}, "sites": [["Ba", "3a", 0, 0, 0], ["Ba", "3a", 0, 0, 0.1478], ["Ba", "3a", 0, 0, 0.4228], ["Ba", "3a", 0, 0, 0.576], ["Nb", "3a", 0, 0, 0.2854], ["Nb", "3a", 0, 0, 0.8642], ["Te", "3a", 0, 0, 0.7063], ["O", "9b", 0.161, 0.839, 0.7402], ["O", "9b", 0.1695, 0.8305, 0.5023], ["O", "9b", 0.1711, 0.8289, 0.9172], ["O", "9b", 0.1721, 0.8279, 0.3299]], "relaxed_in": "r²SCAN", "starting_structure": "a guess, made by putting other elements into another crystal's structure, and relaxing or resizing it with learned potentials"}, "ground_state": {"method": "r²SCAN", "program": "dft", "energy_above_hull_meV_per_atom": 1, "magnetic_order": "none"}, "run_times": {"this_property": ["r²SCAN DFPT Raman tensors and χ⁽²⁾ with their ground state (19 atoms, 3×3×3 k-mesh, 4×4×4 k-mesh for the density and further k-points of its own for the field's response): 1.9 min on 16 vCPUs (Intel Xeon)."]}}